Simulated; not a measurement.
{"formula": "TlSm2F7", "space_group": "Cmmm", "property": "effective masses", "method": {"name": "r²SCAN without spin–orbit coupling or phonons, as the bare bands' conductivity masses, averaged over each edge's carriers at 300 K", "program": "Our DFT code and BoltzTraP2 26.3.1"}, "notes": ["A carrier's mass is the harmonic mean over directions.", "The distance to the next band is the least at one k-point, among the states within 0.1 eV of the edge.", "Spin–orbit coupling on its heavy atoms can change the masses markedly.", "Real 4f levels, which are left out, can lie within the gap, and then take the place of a band edge.", "Coordinates of k are in the reciprocal axes of the conventional cell.", "The remaining notes are on the crystal's structure and ground state.", "Sm is calculated as trivalent, with its 4f electrons held in the core, so their moment and levels are left out. Its PAW file is pslibrary's, regenerated with an added f projector that was set by agreement with VASP.", "Sm's empty 4f level may really lie below the conduction band, and narrow the gap.", "The gap in r²SCAN is usually too narrow, unless a real 4f level lies inside it.", "With spin–orbit coupling a gap in r²SCAN is usually too narrow, so it needn't be nearer the real one than the gap without.", "The ground state's values with spin–orbit coupling are our DFT code's without it, plus the changes that VASP finds in r²SCAN, since our DFT code can't add it with our PAW files that hold 4f electrons in the core."], "caution": "Some of these results are doubtful; see the notes after them.", "values": {"electron_mass_mₑ": 1.2, "electron_masses_by_direction_mₑ": {"along a": 0.84, "along c": 0.97, "along b": 2.8}, "electron_density_of_states_mass_mₑ": 1.9, "effective_density_of_conduction_states_at_300_K_per_cm3": 6.5e+19, "conduction_bottom_at": "zone-boundary point k = (0.5, 0.5, 0)", "distance_to_the_next_conduction_band_eV": 0.77, "hole_mass_mₑ": 8.4, "hole_masses_by_direction_mₑ": {"along b": 5.0, "along c": 12, "along a": 13}, "hole_density_of_states_mass_mₑ": 8.4, "effective_density_of_valence_states_at_300_K_per_cm3": 6.1e+20, "valence_top_at": "zone-boundary point k = (0, 1, 0.5)", "distance_to_the_next_valence_band_eV": 0.39}, "structure": {"cell": {"a": 7.213, "b": 11.506, "c": 4.46}, "sites": [["Tl", "2a", 0, 0, 0], ["Sm", "4j", 0, 0.3053, 0.5], ["F", "2c", 0.5, 0, 0.5], ["F", "4i", 0, 0.2826, 0], ["F", "8q", 0.19, 0.1431, 0.5]], "relaxed_in": "r²SCAN", "starting_structure": "a calculated one from the Alexandria database"}, "ground_state": {"method": "r²SCAN", "program": "our DFT code", "energy_above_hull_meV_per_atom": 78, "magnetic_order_without_4f_moments": "none"}, "notes_on_the_results": {"notes": ["The remaining notes are on the crystal's structure and ground state.", "The ground state's band edges weren't searched for again with spin–orbit coupling, so its gap with that may be too wide."], "on_the_method": {"known_error": "We have no test on bands as narrow as its holes', whose masses depend strongly on the functional, and whose real carriers often hop as small polarons."}}, "run_times": {"this_property": ["Our DFT code, r²SCAN single point with band energies (10 atoms, 48 k-points, bands at 60 k-points): 13 s on 4 vCPUs (Intel Xeon).", "Our DFT code, r²SCAN single point with band energies, 4 runs (10 atoms, 48 k-points): from 9 s (bands at 164 k-points) to 14 s (bands at 282 k-points) on 16 vCPUs (Intel Xeon), summing to 47 s.", "BoltzTraP2, band interpolation and Boltzmann transport (10 atoms, 3 bands, 466 irreducible k-points): 6 s on 4 vCPUs (AMD EPYC).", "Together these used 14 vCPU-minutes."]}}